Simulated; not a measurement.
{"property": "adsorption energy", "adsorbate": "MeCHO", "adsorbate_name": "acetaldehyde", "adsorbate_formula": "C2H4O", "surface": "bare Cu(111)", "series": ["Adsorption of aldehydes and ketones on bare Cu(111), changing the groups on the carbonyl", "Adsorption of MeCHO on the close-packed faces of bare metals, changing the metal", "Adsorption of MeCHO on the metals, nitrides and oxides that meet in selective deposition, changing the surface"], "definition": "The energy of the slab with one adsorbate, less those of the relaxed clean slab and the free adsorbate, so that a negative one means binding. It has no zero-point, thermal or spin–orbit term.", "method": "Plane-wave PAW DFT, with a dipole correction and Gaussian smearing of 0.2 eV, extrapolated to none. r²SCAN+rVV10 relaxed the slabs at a cutoff of 570 eV with a shifted 2×2 mesh, and their energies are single points with a shifted 4×4 mesh. rev-vdW-DF2 and vdW-DF2 each relaxed the lowest structure and its references again, with no search of its own (so a looser form may be lower in it) and with the slab scaled to its own lattice, at 510 eV (570 for vdW-DF2). The free adsorbate is in a box, at Γ with 0.01 eV of smearing. The DFT code's cutoffs are the middle of a smooth edge, and its single points have its search for lower electronic states. The slab's runs have no spin.", "slab": "The slab was cut from the bulk crystal, with 4 atomic layers. The lowest 2 are held at the bulk's places. Its cell has 64 Cu, and one adsorbate on one side, which is 1.14 per nm².", "search": "The learned potential PET-MAD with D3 and another learned potential proposed poses from 240 starts and 48 further moves. DFT took a few steps in 10 trials, and went on to relax 4. The search was for the whole molecule, and didn't look for its reactions, whose products may lie much lower. Starts were put in contact, so a barrier may lie between the gas and a structure here.", "known_errors": "Against 16 measured energies of NH₃ and small organic molecules on Cu, Ag, Au and Pt, r²SCAN+rVV10 failed our check. It missed them by 0.22 eV on average (31% of their mean), always binding too strongly, and changes between like cases by 0.22 eV (42%). The other methods' errors in the energies were 11% in rev-vdW-DF2, 34% in vdW-DF2 and 55% in RPBE (4 cases). Against the RPA on its own structures, on Cu, Ru, Mo and TiN, r²SCAN+rVV10 bound molecules more strongly by 0.42 eV on average (44%, in 38 cases), and atoms and radicals by 0.45 eV (12%, in 17). rev-vdW-DF2 did so by 21% and 13%. In 70 random cases, two searches that were at least as thorough as this one differed by over 0.05 eV in five (by up to 1.2 eV, or about 50%), and in a sixth only one of them found a minimum with the molecule whole. So a lower structure is missed in a few per cent or more. In 25 cases, 1.3 to 2 times the area moved the energy by 0.02 eV on average (1%), and 0.19 at most. On ten metallic faces two more held layers moved CO's and O's energies by 0.06 eV on average (2%), and by 0.13 at most.", "adsorption_energy_eV": {"r²SCAN+rVV10": -0.51, "rev-vdW-DF2": -0.36, "vdW-DF2": -0.29}, "agreement": "The 3 functionals agree on the sign. They span 0.22 eV, or 43% of r²SCAN+rVV10's value.", "log10_of_the_desorption_rate_per_s": {"about": "Only an estimate, which takes the binding energy for the barrier. Its prefactor of 1e16 per second is assumed, and could be off by two or three powers of ten. Each 0.1 eV of error in the energy is about another, and r²SCAN+rVV10 mostly binds too strongly, so the true rate is probably higher, and may lie outside the range. A reaction may come first.", "150 °C": {"r²SCAN+rVV10": 10, "range_over_the_functionals": [10, 13]}, "300 °C": {"r²SCAN+rVV10": 12, "range_over_the_functionals": [12, 13]}}, "in_r²SCAN+rVV10": {"geometry": {"about": "A bond here is a distance within 0.4 Å of the sum of two covalent radii, or 0.3 Å with H.", "binding": "Its O is bonded to 1 Cu of the surface.", "bonds_to_the_surface": {"adsorbate O (which had bonds to 1 C) to surface Cu": {"ang": [2.13], "bond_index_ICOBI": [0.12]}}, "height_of_its_lowest_O_over_the_outermost_Cu_ang": 2.24, "its_most_changed_bonds_free_and_adsorbed_ang": {"C–O": [[1.203, 1.219]], "C–C": [[1.495, 1.481]], "C–H": [[1.114, 1.109], [1.093, 1.094], [1.093, 1.094], [1.087, 1.087]]}, "largest_move_in_the_slab_but_for_H_ang": {"Cu": 0.11}, "shortest_distance_to_its_periodic_images_ang": 8.14}, "parts_of_the_energy_eV": {"straining_the_slab": 0.04, "straining_the_adsorbate": 0.02, "joining_the_two_in_those_shapes": -0.57}, "rVV10's_term_within_the_whole_eV": -0.21, "bader_charges_e": {"net_on_the_adsorbate's_atoms": 0.0, "at_its_closest_bonds_before_and_after": {"adsorbate O (which had bonds to 1 C)": [-1.17, -1.19], "surface Cu": [-0.03, 0.17]}}, "dipole_of_the_free_adsorbate_debye": 2.85, "work_function_clean_and_covered_eV": [4.93, 3.56], "d_band_centre_of_the_clean_site_from_the_fermi_level_eV": {"Cu": -2.61}, "other_relaxed_structures": [{"binding": "1 of its C is bonded to 1 Cu of the surface; its O is bonded to 3 Cu of the surface.", "closest_bonds": ["adsorbate C (which had bonds to 1 C, 1 H and 1 O) to surface Cu, 2.12 Å", "adsorbate O (which had bonds to 1 C) to surface Cu, 2.09 Å"], "energy_from_the_same_zero_eV": -0.4}], "structure": {"about": "In Å, from the slab's nearest atom, with z along the outward normal.", "cell_ang": [[10.07, 0.0, 0.0], [-5.035, 8.721, 0.0], [0.0, 0.0, 27.0]], "adsorbate": ["C 0.35 -0.88 4.31", "C 0.33 -0.94 2.83", "O 0.02 0.01 2.13", "H 0.05 0.10 4.67", "H 1.36 -1.12 4.66", "H -0.31 -1.66 4.71", "H 0.61 -1.90 2.36"], "nearest_atoms_of_the_slab": ["Cu 0.00 0.00 0.00", "Cu 1.28 -2.20 -0.14", "Cu -1.27 -2.20 -0.14", "Cu 1.27 2.20 -0.13", "Cu 2.54 0.00 -0.13", "Cu -1.27 2.20 -0.13", "Cu -2.54 0.00 -0.12", "Cu 0.00 -4.36 -0.11", "Cu 2.52 -4.36 -0.11", "Cu 3.78 -2.18 -0.11"]}}, "as_the_other_functionals_relaxed_it": {"rev-vdW-DF2": {"lattice_longer_by_percent": 1.3, "bond_from_its_O_to_Cu_ang": 2.19}, "vdW-DF2": {"lattice_longer_by_percent": 5.4, "binding": "Its O is near enough to the surface's Cu for a long or partial bond.", "distance_from_its_O_to_Cu_ang": 2.42}}, "orbital_levels_from_the_vacuum_eV": {"about": "An empty level within 1.2 eV of the vacuum is left out.", "r²SCAN+rVV10": {"free_adsorbate": {"highest_filled": -6.19, "lowest_empty": -1.66}}}, "runs_below": "They are those on the slab with its adsorbate, and any that ran out of memory. The references' had like inputs, and are left out with their warnings. The first steps were stopped after six on purpose, which the DFT code can call a failure.", "run_times": ["relaxations with a learned potential, and not DFT (71 atoms): 36 s on one shared H100.", "search for poses with the learned potential PET-MAD-S 1.6.0 and D3 (71 atoms): 1,153 s on 16 vCPUs (AMD EPYC).", "r²SCAN+rVV10 first steps from several poses in the DFT code, 3 runs (71 atoms): 458 to 929 s each on 8 vCPUs (AMD EPYC).", "r²SCAN+rVV10 relaxation, 4 runs (71 atoms): 89 to 939 s each on 8 vCPUs (AMD EPYC).", "r²SCAN+rVV10 single point, 5 runs (71 atoms): 250 to 701 s each on 16 vCPUs (AMD EPYC, Intel Xeon).", "rev-vdW-DF2 relaxation (71 atoms): 319 s on 8 vCPUs (AMD EPYC).", "rev-vdW-DF2 single point (71 atoms): 91 s on 16 vCPUs (AMD EPYC).", "vdW-DF2 relaxation (71 atoms): 468 s on 8 vCPUs (AMD EPYC).", "vdW-DF2 single point (71 atoms): 101 s on 16 vCPUs (AMD EPYC)."]}